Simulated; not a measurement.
{"formula": "Cu2ZnSiS4", "space_group": "Pc", "property": "point defect", "of": {"defect": "F on S's site", "site": ["S", "2a", 0.6209, 0.1424, 0.9947]}, "method": {"name": "HSE06 supercell at one k-point, with the atoms held where r²SCAN left them after a search in PBEsol, and corrected for its size", "program": "VASP 6.6.1, with our DFT code for the band gap and the permittivities, and pydefect 0.10.1 for the correction", "known_error": "Twenty donors' levels were 0.13 eV from measured ones on average, but the eight deeper than 0.1 eV were 0.3 off and the worst 1.2."}, "notes": ["Only the nearest neighbours are listed, so longer bonds may be left out.", "The remaining notes are on the crystal's structure and ground state.", "r²SCAN puts Cu's and Ag's filled d levels too high, so such a compound's gap is typically 0.6 to 1.1 eV too narrow, and can close."], "caution": "Some of these results are doubtful; see the notes after them.", "structure": {"cell": {"a": 6.112, "b": 6.368, "c": 9.575, "beta": 129.64}, "sites": [["Cu", "2a", 0, 0.1542, 0], ["Cu", "2a", 0.2458, 0.329, 0.7508], ["Zn", "2a", 0.747, 0.3254, 0.2467], ["Si", "2a", 0.5033, 0.1732, 0.499], ["S", "2a", 0.1566, 0.175, 0.5034], ["S", "2a", 0.3762, 0.3297, 0.2586], ["S", "2a", 0.6209, 0.1424, 0.9947], ["S", "2a", 0.8625, 0.3263, 0.7397]], "relaxed_in": "r²SCAN", "starting_structure": "a calculated one from the Materials Project"}, "values": {"host_band_gap_eV": 3.05, "stable_charges": [1, -1], "transition_levels": [{"charges": "+1/-1", "above_valence_band_eV": 1.97, "below_conduction_band_eV": 1.08}]}, "ground_state": {"method": "r²SCAN", "program": "our DFT code", "energy_above_hull_meV_per_atom": 0, "magnetic_order": "none"}, "notes_on_the_results": {"notes": ["Charges from +1 to −3 were calculated, in a supercell of 64 atoms whose images lie 11.5 Å apart. There, at one mean-value k-point, away from Γ, VASP relaxed 19 defect structures with PBEsol, and then, with r²SCAN, the best at each charge that the defect held. A relaxation stops, often at its first step in the second functional, once it is predicted to gain under 4 meV more in the first or 8 meV in the second, and that gain is counted. One that runs out of steps may have up to 50 meV left. The size correction (after Kumagai and Oba) uses a static permittivity of 8.5 to 9.0 by axis. Of three sites it is on the one that is lowest at a charge of +1, by 0.04 and 0.21 eV in PBEsol. Its other charges were started only there, and on another site its levels may differ. Of the four sites that S has, only three were calculated.", "VASP then ran HSE06 on five of the defect's structures and on the perfect cell, with the atoms held. Those are the states that were stable in r²SCAN or might become so, and the hybrid hasn't tested any other charge. The valence-band top is the perfect cell's highest level, moved by r²SCAN's step from its k-point to the true top, and the gap of 3.1 eV is HSE06's by our DFT code.", "As the Fermi level rises through the gap, the defect's charge goes from +1 to −1. (+1/−1) lies 1.97 eV above the valence-band top and 1.08 eV below the conduction-band bottom. It takes more than one electron at once (negative U), and there the charge 0 lies 0.71 eV higher.", "Counting from the valence-band top, the study from r²SCAN's energies, in the same gap, has (+1/−1) at 1.93 eV.", "At a charge of +1, it has 1 Si at 1.62 Å, where S had 1 Si at 2.14 Å, 2 Cu at 2.29 Å and 1 Zn at 2.32 Å (of which 2 Cu are now 3.23 to 3.27 Å away and 1 Zn is now 2.99 Å away), and lies 0.6 Å off the site. At a charge of −1, it has 1 Zn at 1.98 Å and 2 Cu at 2.13 to 2.23 Å, where S had 1 Si at 2.14 Å, 2 Cu at 2.29 Å and 1 Zn at 2.32 Å (of which 1 Si is now 3.12 Å away), and lies 1.1 Å off the site, and one Zn atom has moved 0.9 Å towards the defect's site.", "HSE06 often makes so wide a gap too narrow, by a few tenths of an eV or, in the widest, by over 2 eV, so levels may lie further from one edge or both than is given, and one just inside the true gap may be missed."]}, "run_times": {"this_property": ["Our DFT code, r²SCAN single point (16 atoms, 36 k-points): 18 s on 4 vCPUs (Intel Xeon Platinum 8488C).", "Our DFT code, HSE06 single point with band energies (16 atoms, 36 k-points, bands at 3 k-points): 1.7 min on 16 vCPUs (AMD EPYC).", "Our DFT code, r²SCAN single point with band energies (16 atoms, 64 k-points, bands at 4 k-points): 24 s on 4 vCPUs (AMD EPYC).", "Our DFT code, r²SCAN DFPT Γ-point phonons, permittivity and Born charges with their ground state (16 atoms, 54 k-points, further k-points of its own for the field's response): 7.7 min on 4 vCPUs (Intel Xeon Platinum 8259CL).", "pydefect, finite-size charge corrections, 27 runs: 2 to 4 s each on 4 vCPUs, summing to 60 s.", "Its runs, timed or not, include those on the perfect crystal, and the semilocal search for the defect's structures."]}}